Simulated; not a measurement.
{"title": "The residual resistivity of ZrAl (CrB type) with a long-range order of 0.75", "composition, at.%": {"Zr": 50.0, "Al": 50.0}, "the perfect crystal": "ZrAl (CrB type), Cmcm (63)", "series": ["The residual resistivity of ZrAl (CrB type) as it loses its order", "The residual resistivity of aluminides with a long-range order of about 0.75"], "method": "The Kubo–Greenwood formula, summed by our own script on the levels and velocities of plane-wave PAW DFT in VASP 6.6.1, in r²SCAN, PBEsol and LDA, all on structures that PBEsol relaxed at 400 eV on 2×2×2 k-points. Each method has one self-consistent run on each cell, on 8 other inequivalent k-points, at 400 eV, with a Gaussian smearing of 0.1 eV and the PBE PAW datasets Al and Zr_sv. The runs have no spin, and no moments were tried. A periodic cell conducts perfectly by itself, so each one's conductivity, as a mean over directions, was summed with an added scattering rate η of 0.1 to 0.5 eV (a Lorentzian's half width), and fitted to 1/(ρ + aη) + cη. The result is the cells' mean ρ, and the extrapolation is our own. The atoms are at rest, so it leaves out phonons, as well as grain boundaries, surfaces, spin–orbit coupling and localisation beyond the cell.", "structures found by": "Three supercells of different shapes each had 96 Zr and 96 Al sites. In each, 12 random atoms of each element swapped places. The long-range order is 1 less the shares of each element's sites that hold the other, so that 0 is random. Each cell was shaken and relaxed on the learned potential PET-MAD, and PBEsol then relaxed its atoms and its cell. The disorder is frozen in, and wasn't annealed. We didn't calculate whether the crystal would hold so much, or would hold it in this form, so a real film may instead have other defects, clusters or a second phase.", "our tests": "We compared about 680 of our results with about 3 defects for each 100 sites, in PBEsol, with the dilute limit by another method and program, which they needn't match exactly. In hosts with ample carriers, about 530 defects with no spin gave a median of 0.99 times that limit, with four fifths between 0.78 and 1.22 times, and all between 0.3 and 2.5. Another 70 weak scatterers, whose limit is under 5 µΩ·cm, gave 0.8 to 2.3 times, and 34 that were run with spin 0.2 to 1.9. In semimetals and other hosts with few carriers, 46 gave 0.1 to 3.3 times. That leaves out the cases that we call unresolved and ten whose guests lay in another place, and no larger amount was compared. The functionals share these errors, so their spread is no bound on them.", "lab check": "This method narrowly passed its lab check on crystals. r²SCAN (or PBEsol, for three with moments) was off by a factor of 1.32 on average, where our limit for passing is 1.35, against the measured residual resistivities of 21 crystals with 2 to 26% of vacancies or solutes. It gave 0.6 to 1.3 times the measured value, but 3.5 times for one nitride whose perfect crystal is unstable. It put in the right order all ten pairs that differ only in amount, and whose measured values differ by over 20%. None had interstitials or exchanged atoms, and none was of NiAl, TiN, Ru, Mo, Rh or Ir.", "doubts": ["Some of these results are doubtful; see the notes after them."], "results": {"r²SCAN": {"the residual resistivity, in µΩ·cm": 171, "the same from each cell alone, µΩ·cm": [176, 173, 163], "the same from η of 0.2 to 0.6 eV, µΩ·cm": 171, "the same for the perfect crystal, which should give zero, µΩ·cm": 2.2, "states at the Fermi level, per eV and atom": 0.65, "the perfect crystal's states there": 0.55, "energy over the perfect crystal, eV per atom": 0.138}, "PBEsol": {"the residual resistivity, in µΩ·cm": 162, "the same from each cell alone, µΩ·cm": [166, 164, 157], "the same from η of 0.2 to 0.6 eV, µΩ·cm": 163, "the same for the perfect crystal, which should give zero, µΩ·cm": 3.1, "states at the Fermi level, per eV and atom": 0.73, "the perfect crystal's states there": 0.63, "energy over the perfect crystal, eV per atom": 0.113}, "LDA": {"the residual resistivity, in µΩ·cm": 161, "the same from each cell alone, µΩ·cm": [164, 162, 156], "the same from η of 0.2 to 0.6 eV, µΩ·cm": 161, "the same for the perfect crystal, which should give zero, µΩ·cm": 3.2, "states at the Fermi level, per eV and atom": 0.75, "the perfect crystal's states there": 0.67, "energy over the perfect crystal, eV per atom": 0.109}}, "the methods' range, as % of their mean": 6, "each element's rough share of the states at the Fermi level within the atoms' spheres, in r²SCAN, %": {"Zr": 93, "Al": 7}, "the relaxed cells, in PBEsol": {"density, g/cm³": 5.11, "the perfect crystal's density, g/cm³": 5.11, "swelling over the perfect crystal with as many sites, % by volume (unsure by 0.5 points or more)": 0.1, "the largest principal strain of any cell against the perfect crystal, at equal volumes, % (unsure by up to 2 points)": 4.5, "rms move of the atoms from their sites, Å": 0.21, "shortest and typical distance from an atom of the first element to the nearest of the second, Å": {"Al–Al": [2.56, 2.65], "Al–Zr": [2.74, 2.86], "Zr–Zr": [2.77, 3.04]}}, "the first cell": {"vectors, Å": [[-6.364, 10.996, 8.855], [6.3, 10.933, -8.824], [-12.685, 0.026, -8.856]], "atoms, Å": [["Al", -7.84, 3.46, -5.5], ["Al", -7.79, 0.74, -5.52], ["Al", -14.38, 10.28, 1.08], ["Al", -6.57, 6.33, -9.98], ["Al", -12.72, 15.77, -3.32], ["Al", -6.43, 17.25, -9.89], ["Al", -11.15, 11.81, -1.16], ["Al", -11.33, 10.26, -3.36], ["Al", -11.07, 10.27, 1.03], ["Al", -9.69, 17.21, -5.55], ["Al", -9.47, 15.64, -7.8], ["Al", -9.4, 17.3, -1.11], ["Al", -9.72, 15.71, -3.3], ["Al", -9.52, 4.78, -7.93], ["Al", -9.27, 6.33, -1.03], ["Al", -9.27, 4.76, -3.15], ["Al", -7.98, 10.25, -7.85], ["Al", -7.95, 11.74, -1.15], ["Al", -7.75, 10.27, -3.35], ["Al", -7.73, 11.81, 3.46], ["Al", -1.08, 0.58, -1.02], ["Al", -8.26, 10.19, 5.54], ["Al", -6.24, 17.25, -5.55], ["Al", -6.45, 15.78, -7.68], ["Al", -6.51, 17.2, -1.07], ["Al", -6.22, 15.72, -3.3], ["Al", -0.07, 8.85, -5.52], ["Al", -0.28, 6.18, -5.62], ["Al", -6.5, 15.63, 1.08], ["Al", -6.34, 8.95, -5.53], ["Al", -6.5, 6.24, -5.58], ["Al", -6.73, 4.75, -7.76], ["Al", -6.3, 6.35, -1.09], ["Al", -6.45, 4.76, -3.3], ["Al", -0.15, 17.19, -5.43], ["Al", -6.48, 4.84, 1.17], ["Al", -4.7, 10.19, -12.17], ["Al", -4.93, 11.66, -5.51], ["Al", -5.13, 10.13, -7.67], ["Al", -4.68, 11.71, -1.09], ["Al", -4.8, 10.14, -3.29], ["Al", -4.89, 11.77, 3.37], ["Al", -4.88, 10.23, 1.22], ["Al", -17.24, 12.02, -1.11], ["Al", -9.61, 8.9, 3.41], ["Al", -3.19, 17.19, -5.43], ["Al", -2.93, 15.69, -7.6], ["Al", -3.21, 17.28, -1.03], ["Al", -3.17, 15.72, -3.26], ["Al", -3.06, 17.3, 3.31], ["Al", -3.08, 15.71, 1.13], ["Al", 1.32, 11.65, -9.81], ["Al", -4.77, 21.16, -3.2], ["Al", -3.1, 6.23, -5.59], ["Al", -3.03, 4.8, -7.82], ["Al", -3.31, 6.19, -0.98], ["Al", -3.17, 6.26, 3.35], ["Al", -3.22, 4.67, 1.21], ["Al", -1.63, 14.43, -9.87], ["Al", -1.63, 11.74, -9.89], ["Al", -1.63, 14.36, -5.49], ["Al", -1.65, 7.51, -7.76], ["Al", -1.4, 11.56, -5.53], ["Al", -1.45, 10.24, -7.72], ["Al", -1.68, 14.59, -1.1], ["Al", -14.13, 11.74, -5.52], ["Al", -1.5, 10.16, 1.22], ["Al", -14.28, 11.78, -1.11], ["Al", -14.19, 10.25, -3.33], ["Al", -0.22, 19.62, -1.04], ["Al", -0.24, 17.03, -1.09], ["Al", -0.32, 15.69, -3.32], ["Al", -12.76, 17.28, -5.49], ["Al", -12.88, 15.71, -7.72], ["Al", 0.21, 6.34, -1.08], ["Al", -0.13, 4.79, -3.35], ["Al", -12.72, 8.99, -5.49], ["Al", -12.53, 6.3, -5.55], ["Al", -12.44, 4.85, -7.75], ["Al", 1.53, 11.8, -5.55], ["Al", 1.3, 10.18, -7.63], ["Al", -11.2, 11.75, -10.02], ["Al", 1.44, 10.2, -3.39], ["Al", -11.06, 7.58, -7.75], ["Al", -11.21, 11.8, -5.54], ["Al", -11.27, 10.28, -7.7], ["Al", -9.46, 17.18, -9.97], ["Al", -9.45, 15.68, -12.16], ["Al", -4.73, 11.6, -14.42], ["Al", -9.55, 6.37, -10.09], ["Al", -9.45, 4.81, -12.27], ["Al", -8.04, 11.78, -14.41], ["Al", 4.83, 10.2, -7.64], ["Al", -8.04, 7.59, -12.22], ["Al", -8.0, 11.74, -10.02], ["Al", -8.14, 10.29, -12.23], ["Zr", -8.02, 18.31, -7.67], ["Zr", -6.46, 9.21, -10.12], ["Zr", -12.71, 12.89, -3.27], ["Zr", -12.73, 9.25, -1.03], ["Zr", -6.38, 12.63, -12.3], ["Zr", -12.26, 4.65, -3.34], ["Zr", -11.21, 14.85, -1.0], ["Zr", -11.0, 7.36, -3.15], ["Zr", -4.85, 3.82, -5.81], ["Zr", -10.97, 7.31, 1.06], ["Zr", -10.59, 11.83, 3.35], ["Zr", -9.58, 20.1, -5.59], ["Zr", -9.63, 12.74, -7.83], ["Zr", -3.29, 9.2, -9.68], ["Zr", -9.56, 12.74, -3.36], ["Zr", -9.56, 9.26, -5.48], ["Zr", -9.42, 1.87, -7.65], ["Zr", -9.54, 6.17, -5.55], ["Zr", -9.54, 9.28, -1.29], ["Zr", -3.16, 12.83, -12.24], ["Zr", -7.98, 14.86, -5.38], ["Zr", -8.07, 7.42, -7.73], ["Zr", -7.85, 11.86, -5.6], ["Zr", -7.99, 14.66, -1.26], ["Zr", -7.87, 7.43, -3.36], ["Zr", -8.08, 14.58, 3.32], ["Zr", -7.92, 7.38, 1.24], ["Zr", -8.19, 10.21, 1.23], ["Zr", -1.5, 3.81, -0.94], ["Zr", -1.64, 18.35, -3.24], ["Zr", -6.3, 20.17, -5.59], ["Zr", -6.43, 12.87, -7.77], ["Zr", -0.06, 9.07, -9.94], ["Zr", -6.29, 12.83, -3.21], ["Zr", -6.35, 12.75, 1.0], ["Zr", -12.66, 12.8, 1.11], ["Zr", -6.38, 9.25, -1.0], ["Zr", -6.21, 1.87, -3.34], ["Zr", -6.51, 9.16, 3.35], ["Zr", -0.1, 12.91, -7.67], ["Zr", -4.62, 14.79, -9.65], ["Zr", -4.78, 7.34, -12.07], ["Zr", -4.8, 11.86, -9.93], ["Zr", -4.75, 14.6, -5.56], ["Zr", -4.79, 7.18, -7.76], ["Zr", -4.69, 14.61, -1.02], ["Zr", -4.74, 7.3, -3.44], ["Zr", -4.83, 14.8, 3.3], ["Zr", -4.82, 7.29, 1.26], ["Zr", -11.08, 3.83, -10.18], ["Zr", 1.48, 18.06, -3.25], ["Zr", -5.28, 10.14, 5.73], ["Zr", -3.19, 12.66, -7.56], ["Zr", -3.28, 20.27, -0.83], ["Zr", -3.21, 12.74, -3.51], ["Zr", 3.06, 9.21, -5.63], ["Zr", -3.19, 12.71, 1.26], ["Zr", -4.9, 3.65, -0.91], ["Zr", -4.81, 18.29, -3.23], ["Zr", -3.24, 9.2, -5.7], ["Zr", -9.51, 12.91, 0.91], ["Zr", -3.25, 9.06, -0.83], ["Zr", -3.09, 1.69, -2.79], ["Zr", -3.37, 4.49, -3.26], ["Zr", -3.2, 9.24, 3.39], ["Zr", 3.15, 12.6, -7.82], ["Zr", -7.94, 18.07, -3.47], ["Zr", -1.69, 10.03, -12.09], ["Zr", -1.69, 7.1, -3.14], ["Zr", -1.69, 11.8, -1.11], ["Zr", -1.68, 9.93, -3.31], ["Zr", -14.28, 14.63, -5.49], ["Zr", -1.51, 7.21, 1.15], ["Zr", -14.39, 14.63, -1.25], ["Zr", -14.2, 7.33, -3.37], ["Zr", -0.08, 12.82, -3.36], ["Zr", -6.4, 9.2, -14.24], ["Zr", -12.72, 12.85, -7.82], ["Zr", -0.01, 9.16, -1.07], ["Zr", -6.35, 13.03, 5.61], ["Zr", -12.57, 1.94, -7.66], ["Zr", 1.41, 14.73, -5.42], ["Zr", 1.46, 7.24, -7.68], ["Zr", -11.27, 14.69, -10.02], ["Zr", 1.49, 7.28, -3.52], ["Zr", -11.15, 14.69, -5.61], ["Zr", -15.86, 9.21, -1.24], ["Zr", -9.6, 12.81, -12.21], ["Zr", -10.96, 3.56, -5.63], ["Zr", -11.18, 18.07, -7.84], ["Zr", -11.34, 21.04, -7.97], ["Zr", -9.63, 9.25, -9.97], ["Zr", -15.86, 12.75, -3.48], ["Zr", -14.15, 3.79, -5.57], ["Zr", -1.56, 18.36, 1.13], ["Zr", -7.83, 14.6, -10.02]]}, "notes_on_the_results": {"doubts": ["A cell changed its shape by 4%, which a film's surroundings might not allow."]}, "run_times": ["relaxations with the learned potential PET-MAD, and not DFT, 4 runs (192 atoms): 20 to 34 s each on 4 vCPUs (AMD EPYC, Intel Xeon).", "PBEsol relaxation, in VASP, 4 runs (192 atoms): 2,532 to 6,739 s each on 32 vCPUs (AMD EPYC, Intel Xeon).", "r²SCAN single point with optical matrix elements, in VASP, 6 runs (192 atoms): 3,186 to 5,673 s each on 32 vCPUs (AMD EPYC, Intel Xeon).", "PBEsol single point with optical matrix elements, in VASP, 6 runs (192 atoms): 1,561 to 3,052 s each on 32 vCPUs (AMD EPYC, Intel Xeon).", "LDA single point with optical matrix elements, in VASP, 6 runs (192 atoms): 1,874 to 2,681 s each on 32 vCPUs (AMD EPYC, Intel Xeon)."]}